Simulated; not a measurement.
{"formula": "MgSn2O5", "space_group": "Cmcm", "property": "point defect", "of": {"defect": "N on O's site", "site": ["O", "8f", 0, 0.3059, 0.0642]}, "method": {"name": "HSE06 supercell at one k-point, with the atoms held where r²SCAN left them after a search in PBEsol, and corrected for its size, with a higher spin's energy counted from its closed shell's by a second code", "program": "VASP 6.6.1, with our DFT code for the band gap and the permittivities, our DFT code for the energy of a higher spin against its closed shell, and pydefect 0.10.1 for the correction", "known_error": "Only two deep acceptors' levels were checked, which were 0.06 and 0.13 eV deeper than measured. None of those checks against measurement had a state whose energy was counted from its closed shell's by a second code, as one is here."}, "notes": ["VASP then ran HSE06 on three of the defect's structures and on the perfect cell, with the atoms held. Those are the states that were stable in r²SCAN or might become so, and the hybrid hasn't tested any other charge. The valence-band top is the perfect cell's highest level, moved by r²SCAN's step from its k-point to the true top, and the gap of 3.6 eV is HSE06's by our DFT code. These values leave out spin–orbit coupling, which hardly changes the ground state's gap.", "The remaining notes are on the crystal's structure and ground state.", "The gap in r²SCAN is typically 20 to 30% too narrow, by our tests."], "caution": "Some of these results are doubtful; see the notes after them.", "structure": {"cell": {"a": 3.941, "b": 10.319, "c": 10.214}, "sites": [["Mg", "4c", 0, 0.1877, 0.25], ["Sn", "8f", 0, 0.1356, 0.5666], ["O", "4c", 0, 0.7745, 0.25], ["O", "8f", 0, 0.0516, 0.1151], ["O", "8f", 0, 0.3059, 0.0642]], "relaxed_in": "r²SCAN", "starting_structure": "a calculated one from the Materials Project"}, "values": {"host_band_gap_eV": 3.6, "stable_charges": null, "transition_levels": [{"charges": "+1/0", "above_valence_band_eV": null, "below_conduction_band_eV": null}, {"charges": "0/-1", "above_valence_band_eV": 2.06, "below_conduction_band_eV": 1.54}]}, "ground_state": {"method": "r²SCAN", "program": "our DFT code", "energy_above_hull_meV_per_atom": 57, "magnetic_order": "none"}, "notes_on_the_results": {"notes": ["Charges from +1 to −1 were calculated, in a supercell of 80 atoms whose images lie 10.2 Å apart. There, at one mean-value k-point, away from Γ, VASP relaxed eleven defect structures with PBEsol, and then, with r²SCAN, the best at each charge that the defect held. A relaxation stops, often at its first step in the second functional, once it is predicted to gain under 4 meV more in the first or 8 meV in the second, and that gain is counted. One that runs out of steps may have up to 50 meV left. The size correction (after Kumagai and Oba) uses a static permittivity of 8.1 to 10.8 by axis. Of three sites it is on the one that is lowest at a charge of −1, by 0.26 and 0.96 eV in PBEsol. Its other charges were started only there, and on another site its levels may differ.", "The level (0/−1) lies 2.06 eV above the valence-band top and 1.54 eV below the conduction-band bottom.", "At a charge of −1, it has 3 Sn at 2.02 to 2.12 Å and 1 Mg at 2.20 Å, where O had 3 Sn at 2.06 to 2.21 Å and 1 Mg at 2.26 Å. At a charge of 0, with one unpaired electron and 77% of the atoms' spin on one N, it has 3 Sn at 2.09 to 2.19 Å and 1 Mg at 2.52 Å, where O had 3 Sn at 2.06 to 2.21 Å and 1 Mg at 2.26 Å. At a charge of +1, with two unpaired electrons and 76% of the atoms' spin on one N, it has 2 Sn at 2.12 Å and 1 Mg at 2.57 Å, where O had 3 Sn at 2.06 to 2.21 Å and 1 Mg at 2.26 Å (of which 1 Sn is now 2.66 Å away), and lies 0.4 Å off the site.", "Where a closed shell's last filled and first empty orbitals lay close in energy and were at least partly localised, our DFT code relaxed it in r²SCAN both without spin and as a triplet. For the charge of +1, where they lay 0.17 eV apart, the triplet was then relaxed in VASP too, and there it lies 0.69 eV lower than the closed shell, and so takes its place. Our DFT code then ran HSE06 on both spins, each held at its own structure in r²SCAN. The higher spin's energy is VASP's for the closed shell plus our DFT code's difference, and its atoms' spins are our DFT code's, by Hirshfeld's partition. In HSE06 the triplet at +1 is 1.14 eV lower than the closed shell, and takes its place. No state with opposed spins and no net moment was sought.", "Each charge's spin was chosen at a k-point that splits degenerate levels, and in PBEsol unless another came close there or a triplet was run as above, so a higher one may be the true one. Only the nearest neighbours are listed, so longer bonds may be left out.", "In the study in r²SCAN, the last hole at a charge of +1 is bound hardly more deeply, if at all, than one that traps itself in the perfect crystal, which gains 0.78 eV with its self-interaction avoided. So it may belong or pass to the host, and that charge may not be stable. HSE06 often makes so wide a gap too narrow, by a few tenths of an eV or, in the widest, by over 2 eV, so levels may lie further from one edge or both than is given, and one just inside the true gap may be missed.", "With two or more holes, this defect may have a lower structure than the search found, since the atoms around it can then bond or move in more ways than were tried. So the values that this is likeliest to change aren't given, and the others are for the structures that were found."]}, "run_times": {"this_property": ["Our DFT code, r²SCAN single point (16 atoms, 48 k-points): 13 s on 4 vCPUs (Intel Xeon Platinum 8488C).", "Our DFT code, HSE06 single point with band energies (16 atoms, 81 k-points, bands at 3 k-points): 86 s on 16 vCPUs (AMD EPYC).", "Our DFT code, r²SCAN single point with band energies (16 atoms, 96 k-points, bands at 4 k-points): 8 s on 4 vCPUs (Intel Xeon 6975P-C).", "Our DFT code, r²SCAN DFPT Γ-point phonons, permittivity and Born charges with their ground state (16 atoms, 80 k-points, further k-points of its own for the field's response): 88 s on 4 vCPUs (Intel Xeon 6975P-C).", "pydefect, finite-size charge corrections, 15 runs: 2 to 3 s each on 4 vCPUs (AMD EPYC), summing to 42 s.", "Our DFT code, r²SCAN relaxation of a supercell's atoms, to compare its spins, 2 runs (80 atoms, 1 k-point): 1.9 min (3 steps) and 6.6 min (spin-polarised, 7 steps) on 4 vCPUs (Intel Xeon).", "Our DFT code, HSE06 single point of a supercell, to compare its spins, 2 runs (80 atoms, 1 k-point): 4.4 min and 29 min (spin-polarised) on 4 vCPUs (Intel Xeon).", "Its runs, timed or not, include those on the perfect crystal, and the semilocal search for the defect's structures."]}}